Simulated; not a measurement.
{"formula": "ScMg2Ag6", "space_group": "C2/c", "property": "electric field gradients and quadrupole couplings", "method": {"name": "r²SCAN", "program": "dft", "known_error": "In our tests on 74 crystals, 83 quadrupole couplings of various elements lay typically 10% from the measured ones, and within 25% four times in five, though small ones can be far off."}, "notes": ["The gradients are for atoms at rest. Vzz is the tensor's principal value of largest size. A coupling is the size of eQVzz/h, for the isotope's tabulated quadrupole moment Q (Stone, IAEA, INDC(NDS)-0833, 2021). A site's number counts its element's sites in the structure's order."], "caution": "Some of these results are doubtful; see the notes after them.", "structure": {"cell": {"a": 13.448, "b": 9.792, "c": 5.006, "beta": 98.76}, "sites": [["Sc", "4e", 0, 0.1271, 0.25], ["Mg", "8f", 0.1681, 0.3725, 0.0882], ["Ag", "8f", 0.0573, 0.3795, 0.5315], ["Ag", "8f", 0.1121, 0.1257, 0.8013], ["Ag", "8f", 0.2235, 0.1246, 0.3587]], "relaxed_in": "r²SCAN", "starting_structure": "a calculated one from the Alexandria database"}, "values": {"sites": {"Sc": {"Vzz_1e21_V_per_m2": -0.59, "asymmetry": 0.88, "Vzz_axis": "at 40° to its shortest bond (to Ag)", "isotope": "45Sc", "quadrupole_coupling_size_MHz": 3.16, "highest_NQR_line_MHz": 0.621}, "Mg": {"Vzz_1e21_V_per_m2": -0.27, "asymmetry": 0.65, "isotope": "25Mg", "quadrupole_coupling_size_MHz": 1.32, "highest_NQR_line_MHz": 0.37}, "Ag1": {"Vzz_1e21_V_per_m2": 5.67, "asymmetry": 0.89}, "Ag2": {"Vzz_1e21_V_per_m2": -3.29, "asymmetry": 0.83}, "Ag3": {"Vzz_1e21_V_per_m2": -2.72, "asymmetry": 0.97}}}, "ground_state": {"method": "r²SCAN", "program": "dft", "energy_above_hull_meV_per_atom": 59, "magnetic_order": "none"}, "notes_on_the_results": {"notes": ["At Sc, a coarser mesh of k-points changes the gradient by 6%.", "At Mg, Ag1, Ag2 and Ag3, a coarser mesh of k-points may change the gradient by up to a quarter, or by 0.04 × 10²¹ V/m² where it is small.", "Where the asymmetry is near 1, Vzz's sign and axis say little."]}, "run_times": {"this_property": ["r²SCAN single point with electric field gradients, 2 runs (18 atoms): 52 s (288 k-points) and 53 s (640 k-points) on 16 vCPUs (Intel Xeon)."]}}